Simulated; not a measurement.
{"material": "amorphous B₆₆K₁₈Si₁₆ oxide", "nominal_atomic_percent": {"B": 27.5, "K": 7.5, "O": 58.33, "Si": 6.67}, "how_its_cells_were_made": "The learned potential PET-MAD-S 1.6 cooled 6 melts of about 100 atoms (starting temperature 3000 to 3400 K) at 83 to 93 K/ps, with its pressure corrected to DFT's, to 45% of their starting temperature, and then to 300 K in a few ps. VASP, in r²SCAN+rVV10 without spin, then relaxed each glass's atoms and volume at 0 K. Springs kept the hot anions from pairing. So fast a quench leaves more disorder than a real glass has, and the composition may really crystallise or unmix.", "caution": "Some of these results are doubtful; see the notes after them.", "cells": 6, "density": {"method": "The volume that VASP's r²SCAN+rVV10 gave after the learned potential's quench.", "known_error": "It was 4% from the measured density (root mean square) in 45 oxide glasses and dense films.", "g_per_cm3": 2.12}, "thermal_conductivity": {"method": "Calculated by the harmonic theory of Allen and Feldman, in r²SCAN+rVV10 without spin, by our plane-wave PAW DFT code. That relaxed each cell's atoms again at its volume, to 0.003 eV/Å, and found its force constants by perturbation theory, at 500 eV and Γ. They were interpolated to 4×4×4 wavevectors, with the long-ranged forces of the Born charges. A mode's diffusivity sums its couplings to the others by the heat flux, and we gave that sum's delta function a Gaussian's standard deviation of 1.7 to 1.9 meV, which is four spacings of the lower half of the modes. The modes have Bose–Einstein statistics, and the structure is frozen at every temperature. Anharmonicity, the long free paths of sound waves, any electrons' heat and a film's interfaces are left out.", "known_error": "It usually reads low, and it failed its check on films. For about 55 bulk oxide glasses at room temperature, it gave a median 0.8 of the measured value, and 0.65 to 1.1 for eight in ten. About a quarter of those were measured as diffusivities, which we multiplied by our own heat capacities. For 19 oxide and nitride films the median was 0.8 too, but that range was 0.5 to 1.6, and it predicted the changes between one laboratory's films no better than assuming none. In–Zn and In–Ga–Zn oxides read 0.45 to 0.75, and no oxide of Hf or Zr could be checked. Other temperatures are nearly unchecked, and the cold values can be much lower still, as Si₃N₄'s was at 100 K.", "numerical_tests": "In tests on three to fourteen oxide cells each, other k-points, a higher cutoff or HSE06 moved the value at 300 K by under 2%. Twice the atoms moved Al₂O₃'s by 2%, and SiO₂'s by −1 ± 8%. VASP's force constants, with our own sum, agreed within 3% in two cells.", "cautions": ["Some of these results are doubtful; see the notes after them."], "at_300_k_w_per_m_k": 0.537, "its_standard_error_over_the_cells": 0.02, "by_cell_at_300_k_w_per_m_k": {"1": 0.567, "2": 0.588, "3": 0.575, "4": 0.553, "5": 0.424, "6": 0.516}, "thermal_diffusivity_at_300_k_mm2_per_s": 0.31, "by_temperature_w_per_m_k": {"100 K": 0.296, "150 K": 0.379, "200 K": 0.442, "250 K": 0.494, "300 K": 0.537, "400 K": 0.606, "500 K": 0.656, "600 K": 0.692}, "notes_on_the_results": {"cautions": ["In cells 1, 2, 5 and 6, some interpolated modes away from Γ are imaginary, and are left out."]}}, "minimum_thermal_conductivity": {"method": "Cahill and Pohl's formula, for comparison, with the speeds of sound from Voigt's averages of VASP's r²SCAN+rVV10 elastic constants. For those a learned potential proposed how the ions follow a strain.", "known_error": "For about 75 oxides and nitrides, the value at 300 K was a median 1.0 times the measured one, and 0.7 to 1.6 for eight in ten. Such cells' Young's moduli average about a fifth under the measured ones, so the speeds are probably a tenth low.", "longitudinal_and_transverse_speeds_km_per_s": [3.99, 2.34], "at_300_k_w_per_m_k": 0.8, "at_high_temperature_w_per_m_k": 0.86}, "thermodynamics": {"method": "Our harmonic sums over the same r²SCAN+rVV10 modes of our DFT code, at constant volume.", "known_error": "They weren't checked against measurements. They leave out anharmonicity, expansion, the glass transition and the configurational entropy.", "heat_capacity_j_per_g_k": {"100 K": 0.347, "150 K": 0.486, "200 K": 0.609, "250 K": 0.718, "300 K": 0.813, "400 K": 0.969, "500 K": 1.08, "600 K": 1.17}, "vibrational_entropy_at_300_k_j_per_k_and_mole_of_atoms": 15.4, "zero_point_energy_mev_per_atom": 115.0}, "vibrations": {"method": "Our sums over the same harmonic r²SCAN+rVV10 modes and Allen–Feldman diffusivities of our DFT code, with the cells pooled. A participation ratio is 1 where all atoms share a mode's energy equally.", "known_error": "They weren't checked against measurements. In four cells of various glasses, VASP's wavenumbers agreed within about 5 cm⁻¹ (root mean square). So small a cell describes the lowest band poorly, and overstates a localised mode's participation ratio.", "columns": ["per cent of the modes", "their mean diffusivity in mm²/s", "per cent of the conductivity at 300 K", "their mean participation ratio at Γ", "per cent of the infrared intensity at Γ, by the Born charges of every cell"], "by_wavenumber_per_cm": {"0 to 100": [10.0, 0.504, 29.0, 0.25, 0.4], "100 to 200": [13.5, 0.348, 26.1, 0.27, 0.9], "200 to 300": [7.9, 0.323, 13.2, 0.34, 0.5], "300 to 400": [7.4, 0.254, 8.7, 0.35, 0.9], "400 to 500": [7.5, 0.228, 6.8, 0.36, 2.1], "500 to 600": [7.2, 0.209, 5.0, 0.33, 2.7], "600 to 700": [7.8, 0.182, 3.8, 0.23, 3.2], "700 to 800": [6.9, 0.174, 2.6, 0.26, 4.0], "800 to 900": [4.3, 0.177, 1.3, 0.23, 5.5], "900 to 1000": [4.7, 0.172, 1.0, 0.19, 9.3], "1000 to 1100": [4.9, 0.197, 0.9, 0.2, 12.9], "1100 to 1200": [3.7, 0.137, 0.4, 0.16, 8.9], "1200 to 1300": [2.9, 0.207, 0.3, 0.13, 15.0], "1300 to 1400": [5.1, 0.231, 0.4, 0.15, 18.1], "1400 to 1500": [4.2, 0.312, 0.4, 0.14, 12.4], "1500 to 1600": [1.6, 0.195, 0.1, 0.07, 2.3], "1600 to 1700": [0.1, 0.001, 0.0, 0.03, 0.0], "2000 to 2100": [0.3, 0.012, 0.0, 0.02, 1.0]}}, "dielectric_response": {"method": "Perturbation theory in r²SCAN+rVV10 by our DFT code, on a shifted 2×2×2 mesh, with the ions' part from the harmonic modes at Γ. One soft mode can dominate that part in a cell, so these are medians over every cell.", "known_error": "These weren't themselves checked against measurements. In 356 oxide cells both constants were a median 2% above those of a method in VASP, whose static constant erred by about 25% against measured oxides. That one was 1.6 to 1.8 times too high for five of nine films with much La or Zr, and only 0.4 to 0.6 of the four highest measured constants, those of Nb₂O₅, SrTa₂O₆, LaLuO₃ and a bismuth borate.", "electronic_dielectric_constant": 2.22, "static_dielectric_constant": 5.07, "mean_born_charges_e": {"B": 2.15, "K": 1.19, "O": -1.53, "Si": 3.19}}, "notes_on_the_results": {"caution": ["In these cells, as last relaxed in r²SCAN+rVV10 by our DFT code, boron has only two neighbours within 2 Å at 5 of 165 sites. The learned potential's fast quench often leaves such atoms, which a real glass needn't have. In r²SCAN+rVV10, cells with them typically have a harmonic mode at 1,800 to 2,100 cm⁻¹, which cells without them lack."]}, "run_times": ["r²SCAN+rVV10 relaxation, perturbation theory with a field and Allen–Feldman sums in our DFT code, 6 runs (99 to 103 atoms): 385 to 589 s each on 16 vCPUs (AMD EPYC)."]}